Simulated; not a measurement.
{"material": "Pnnm NiSb₂(101) on Cmcm LaRh(010)", "family": "joints between two conductors", "design": {"substrate": "LaRh", "film": "NiSb2", "fit": 1}, "method": "One abrupt interface between two stoichiometric slabs in vacuum, at 0 K, with the film strained to the substrate. Indices are on the axes of each space group's standard setting. Each crystal was relaxed beforehand in r²SCAN+rVV10 in VASP. The learned potential PET-MAD ranked its faces and endings, and with D3 chose the arrangement, and but for magnetic metals and some other magnets set the film's thinning and inner displacements and each slab's far face, which DFT holds as they are. r²SCAN+rVV10 in our DFT code (PAW, 480 eV, dipole correction) relaxed up to 6 Å on each side of the interface, and the same atoms of each slab alone, for up to three pairs of endings. The values are those of the pair with the highest work of separation less the cost of its two cuts, which is the potential's less what the bare slabs gain in DFT.", "check_against_measurements": {"summary": "The works were compared with published values for 30 pairs. The 6 pairs of solid elements, whose values rest on estimated surface energies, were 0.27 J/m² off (root mean square), but the 24 of a metal on a carbide, nitride or boride, mostly measured as liquid drops and then raised by 28% (the median by which the solid metals' calculated surface energies exceed their liquids' measured surface tensions), were 1.3 J/m² too high on average, and their differences hardly beat predicting none (1.15 against 1.26 J/m²). The work functions of 41 faces, nearly all of elements, were 0.31 eV off, and 0.11 eV too low on average. Works between other compounds, and the distance, are unchecked. About a fifth of the library was added after this comparison: most of its magnets, ordered alloys and semimetals, every crystal of over 24 atoms, and those with Pr, Nd or a noble gas.", "properties": {"work of separation": {"bar": "missed, with an error in a change of 1.18 J/m², against a bar of 0.45 and 1.44 for predicting no change", "least_change_taken_as_resolved": "1.45 J/m²"}, "contact potential": {"bar": "missed, with an error in a change of 0.41 eV, against a bar of 0.30 and 0.82 for predicting no change", "least_change_taken_as_resolved": "0.45 eV"}}}, "warnings": ["Nothing tests how far the two crystals would react in time, or whether this interface could be grown. Other faces, endings or oxygen contents can give very different values."], "caution": "Some of these results are doubtful; see the notes after them.", "substrate": {"formula": "LaRh", "space_group": "Cmcm", "lattice_lengths_A": [3.966, 11.513, 4.098], "face": "(010)", "cells_in_the_ending": 1, "outer_planes_before_relaxing": "La, Rh at 0.6 Å, Rh at 2.6 Å", "on_the_relaxed_bare_face": "each element's outermost atom lies at a depth of 0.0 Å for La and 0.6 Å for Rh", "bare_work_function_eV": 2.85}, "film": {"formula": "NiSb2", "space_group": "Pnnm", "lattice_lengths_A": [5.172, 6.294, 3.848], "face": "(101)", "cells_in_the_ending": 1, "outer_planes_before_relaxing": "Sb₂, Ni₂ at 0.7 Å, Sb₂ at 1.4 Å", "on_the_relaxed_bare_face": "each element's outermost atom lies at a depth of 0.0 Å for Sb and 0.8 Å for Ni", "note": "The lattice lengths are the unstrained crystal's, and the bare levels the strained film's.", "bare_work_function_eV": 4.75}, "fit": "2 cells of NiSb₂(101) on 5 of LaRh(010), with [11-1] along [201], in 81.3 Å² and 88 atoms; the film is strained by +1.1% and −0.9% in the plane and +0.1% along its normal", "values": {"work_of_separation_J_per_m2": 1.7, "shortest_distance_across_A": 2.66, "contact_potential_eV": 1.9}, "standard_errors": {}, "definitions": {"work_of_separation_J_per_m2": "The energy to part the interface into two relaxed slabs, with the film still strained.", "shortest_distance_across_A": "The shortest distance between an atom of the substrate and one of the film.", "contact_potential_eV": "The film's work function less the substrate's, on the bare faces that join."}, "search": ["the learned potential PET-MAD, with D3's dispersion, relaxed 32 placings, and has a work of separation of 2.03 J/m² for this one", "LaRh ends, before relaxing and in one cell of its face, in La, Rh at 0.6 Å, Rh at 2.6 Å", "NiSb₂ ends, before relaxing and in one cell of its face, in Sb₂, Ni₂ at 0.7 Å, Sb₂ at 1.4 Å"], "other_endings": [], "bonding": "shortest distance across 2.66 Å (Sb–Rh, the film's atom first); contacts within 1.17 times their covalent radii and 0.7 Å of both atoms' shortest: Sb–Rh 6.2 per nm² at 2.66–2.96 Å, Ni–La 6.2 per nm² at 2.93–3.81 Å, Sb–La 9.8 per nm² at 3.06–3.52 Å", "structure": {"cell_A": [[-7.932, 4.098, 0.0], [-3.966, -8.196, 0.0], [0.0, 0.0, 34.56]], "symbols": "La Rh Rh La La Rh Rh La La Rh Rh La La Rh Rh La La Rh Rh La La Rh Rh La La Rh Rh La La Rh Rh La La Rh Rh La La Rh Rh La Sb Sb Ni Ni Sb Sb Sb Sb Ni Ni Sb Sb Sb Sb Ni Ni Sb Sb Sb Sb Ni Ni Sb Sb Sb Sb Ni Ni Sb Sb Sb Sb Ni Ni Sb Sb Sb Sb Ni Ni Sb Sb Sb Sb Ni Ni Sb Sb", "substrate_atoms": 40, "positions_from_the_learned_potential_A": [[-5.95, -3.07, 6.6], [-3.98, -1.03, 7.17], [-7.93, -3.07, 9.18], [-5.95, -1.02, 9.7], [-7.96, -3.02, 12.16], [-6.0, -0.86, 12.7], [-5.94, -3.09, 14.52], [-4.21, -1.13, 15.23], [-5.95, 1.03, 6.6], [-7.94, -5.12, 7.17], [-7.93, 1.02, 9.18], [-9.92, -5.12, 9.7], [-7.95, 1.11, 12.15], [-9.94, -5.0, 12.81], [-5.85, 1.26, 14.92], [-7.75, -5.01, 15.05], [-1.99, -3.07, 6.6], [-7.94, 3.07, 7.17], [-3.97, -3.07, 9.18], [-1.99, -1.02, 9.7], [-3.95, -3.15, 12.21], [-1.96, -1.07, 12.76], [-2.15, -3.13, 14.67], [-7.9, 3.0, 15.48], [-5.95, -7.17, 6.6], [-3.98, -5.12, 7.17], [-3.97, 1.02, 9.18], [-5.95, -5.12, 9.7], [-3.97, 1.0, 12.17], [-5.88, -5.36, 12.74], [-2.03, 0.74, 14.92], [-4.06, -5.53, 15.42], [-9.92, -3.07, 6.6], [-7.94, -1.03, 7.17], [-3.97, -7.17, 9.18], [-9.92, -1.02, 9.7], [-3.92, -7.24, 12.21], [-9.93, -1.13, 12.79], [-9.78, -2.98, 15.02], [-7.87, -0.68, 15.15], [-4.06, -6.24, 27.96], [-8.24, 2.56, 27.96], [-8.41, 0.17, 27.17], [-10.49, -3.97, 27.17], [-4.95, 2.3, 26.8], [-8.57, -2.34, 26.79], [-11.41, -3.93, 24.9], [-7.71, 0.75, 24.9], [-1.94, 0.31, 24.32], [-5.87, 2.37, 24.32], [-10.3, -1.6, 23.62], [-8.01, -4.21, 23.63], [-6.71, 2.22, 21.9], [-5.11, -7.46, 21.89], [-1.23, -1.76, 21.25], [-3.25, -5.85, 21.21], [-9.6, -3.65, 20.57], [-9.32, -0.15, 20.64], [-4.07, -5.92, 18.78], [-8.34, 2.67, 18.87], [-8.45, 0.12, 18.3], [-10.54, -3.93, 18.23], [-5.19, 2.23, 17.58], [-8.85, -2.33, 17.54], [-6.05, -0.1, 27.96], [-6.26, -3.59, 27.96], [-6.42, -5.98, 27.17], [-4.54, -1.92, 27.17], [-2.97, -3.85, 26.8], [-2.62, -0.29, 26.79], [-5.46, -1.88, 24.9], [-5.73, -5.39, 24.9], [-7.89, -1.74, 24.32], [-3.88, -3.78, 24.32], [-4.35, 0.45, 23.62], [-2.06, -2.16, 23.63], [-4.79, -3.93, 21.87], [-7.05, -1.36, 21.89], [-7.22, -3.84, 21.3], [-5.18, 0.28, 21.24], [-3.65, -1.64, 20.56], [-7.32, -6.22, 20.54], [-6.06, -0.09, 18.85], [-6.08, -3.29, 17.31], [-6.56, -5.68, 18.19], [-4.29, -1.66, 18.11], [-2.63, -3.35, 17.28], [-2.49, 0.15, 17.54]], "relaxed_positions_A": [[-5.95, -3.07, 6.6], [-3.98, -1.03, 7.17], [-7.93, -3.07, 9.18], [-5.95, -1.02, 9.7], [-7.99, -3.02, 12.22], [-5.98, -0.92, 12.76], [-5.96, -3.09, 14.68], [-4.21, -1.17, 15.28], [-5.95, 1.03, 6.6], [-7.94, -5.12, 7.17], [-7.93, 1.02, 9.18], [-9.92, -5.12, 9.7], [-7.94, 1.1, 12.18], [-9.93, -5.05, 12.9], [-5.86, 1.23, 15.0], [-7.72, -5.03, 15.14], [-1.99, -3.07, 6.6], [-7.94, 3.07, 7.17], [-3.97, -3.07, 9.18], [-1.99, -1.02, 9.7], [-3.94, -3.15, 12.23], [-1.95, -1.07, 12.83], [-2.07, -3.09, 14.75], [-7.9, 3.01, 15.57], [-5.95, -7.17, 6.6], [-3.98, -5.12, 7.17], [-3.97, 1.02, 9.18], [-5.95, -5.12, 9.7], [-3.97, 1.0, 12.2], [-5.9, -5.25, 12.78], [-2.02, 0.76, 14.93], [-4.04, -5.55, 15.5], [-9.92, -3.07, 6.6], [-7.94, -1.03, 7.17], [-3.97, -7.17, 9.18], [-9.92, -1.02, 9.7], [-3.94, -7.23, 12.25], [-9.93, -1.11, 12.88], [-9.79, -2.99, 15.08], [-7.83, -0.62, 15.25], [-4.05, -6.28, 28.09], [-8.23, 2.52, 28.09], [-8.4, 0.13, 27.3], [-10.48, -4.0, 27.29], [-4.94, 2.26, 26.92], [-8.56, -2.38, 26.92], [-11.4, -3.97, 25.02], [-7.71, 0.71, 25.02], [-1.93, 0.27, 24.44], [-5.86, 2.33, 24.44], [-10.29, -1.64, 23.75], [-8.0, -4.25, 23.75], [-6.7, 2.21, 22.01], [-5.12, -7.48, 22.01], [-1.23, -1.77, 21.38], [-3.25, -5.86, 21.36], [-9.6, -3.65, 20.7], [-9.33, -0.16, 20.71], [-4.09, -5.92, 18.89], [-8.4, 2.73, 18.95], [-8.46, 0.15, 18.4], [-10.54, -3.9, 18.36], [-5.2, 2.27, 17.69], [-8.87, -2.32, 17.6], [-6.04, -0.13, 28.09], [-6.25, -3.63, 28.09], [-6.42, -6.01, 27.3], [-4.53, -1.96, 27.29], [-2.96, -3.88, 26.92], [-2.61, -0.33, 26.92], [-5.45, -1.92, 25.02], [-5.72, -5.43, 25.02], [-7.88, -1.78, 24.44], [-3.87, -3.82, 24.44], [-4.34, 0.41, 23.75], [-2.05, -2.2, 23.75], [-4.76, -3.91, 21.99], [-7.08, -1.36, 21.99], [-7.21, -3.85, 21.44], [-5.18, 0.26, 21.35], [-3.65, -1.66, 20.62], [-7.34, -6.24, 20.68], [-6.06, -0.05, 18.95], [-6.07, -3.27, 17.43], [-6.58, -5.64, 18.35], [-4.29, -1.62, 18.17], [-2.63, -3.34, 17.35], [-2.51, 0.22, 17.56]], "largest_force_eV_per_A": 0.024}, "notes_on_the_results": {"warnings": ["The joined cell has rearranged, moving an atom of Sb in NiSb₂ by 1.6 Å, and another search could end elsewhere."]}, "run_times": ["structure search with the learned potential PET-MAD and D3 (88 atoms): 100 s on 16 vCPUs (Intel Xeon).", "r²SCAN+rVV10 relaxation of a slab in our DFT code, 3 runs (40 to 88 atoms): 26 to 204 s each on 16 vCPUs (AMD EPYC, Intel Xeon).", "r²SCAN+rVV10 single point of a slab in our DFT code, 3 runs (40 to 88 atoms): 46 to 198 s each on 16 vCPUs (AMD EPYC, Intel Xeon)."]}